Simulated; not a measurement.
{"formula": "TaVFe2Sb2", "space_group": "Pm", "property": "band gap and magnetic moments under pressure", "method": {"name": "r²SCAN, from cells of slightly less and more volume with the shape and atoms relaxed, at 0 K", "program": "dft", "known_error": "In our tests of r²SCAN on nine mostly stiff crystals without moments, the gap's dE/d ln V was on average 1.0 eV from the measured one and its dE/dP 7 meV per GPa, though a soft crystal's error per GPa can be many times that, and those tests say nothing of a magnet's slopes."}, "notes": ["The slopes leave out spin–orbit coupling, which can change them.", "The remaining notes are on the crystal's structure and ground state.", "r²SCAN puts the magnetic metals Cr, Fe and Co too low in energy beside many of their compounds, so one that has been made can seem unstable, most of all where that element is among its competing phases.", "r²SCAN's large moments can open a gap in a chalcogenide or pnictide of Fe, Co or Ni that is really a metal, as FeSe is, though a real gap may also be over twice as wide.", "r²SCAN can choose the wrong magnetic order, or give one to a crystal that really has none."], "caution": "The crystal's structure or ground state is in some doubt; see the notes after the results.", "structure": {"cell": {"a": 8.281, "b": 4.146, "c": 12.423, "beta": 109.47}, "sites": [["Ta", "1a", 0, 0, 0], ["Ta", "1a", 0.2502, 0, 0.4991], ["Ta", "1a", 0.5015, 0, 0.0007], ["Ta", "1b", 0.1247, 0.5, 0.7488], ["V", "1a", 0.7513, 0, 0.5008], ["V", "1b", 0.3756, 0.5, 0.2511], ["V", "1b", 0.6272, 0.5, 0.7511], ["V", "1b", 0.876, 0.5, 0.25], ["Fe", "1a", 0.0594, 0, 0.6228], ["Fe", "1a", 0.3145, 0, 0.1272], ["Fe", "1a", 0.5661, 0, 0.6255], ["Fe", "1a", 0.814, 0, 0.1279], ["Fe", "1b", 0.188, 0.5, 0.3728], ["Fe", "1b", 0.4405, 0.5, 0.8739], ["Fe", "1b", 0.687, 0.5, 0.3751], ["Fe", "1b", 0.9344, 0.5, 0.8739], ["Sb", "1a", 0.1259, 0, 0.2499], ["Sb", "1a", 0.3788, 0, 0.7491], ["Sb", "1a", 0.6264, 0, 0.2525], ["Sb", "1a", 0.872, 0, 0.7485], ["Sb", "1b", 0.2516, 0.5, 0.0018], ["Sb", "1b", 0.5037, 0.5, 0.5007], ["Sb", "1b", 0.7511, 0.5, 0.0015], ["Sb", "1b", 0.9964, 0.5, 0.497]], "relaxed_in": "r²SCAN", "starting_structure": "a calculated one from the Open Quantum Materials Database"}, "values": {"gap_slope_with_pressure_meV_per_GPa": 45.5, "gap_slope_with_log_volume_eV": -6.0, "least_direct_gap_slope_with_log_volume_eV": -6.74, "log_moment_slope_with_log_volume": 13.9, "hydrostatic_bulk_modulus_GPa": 132}, "ground_state": {"method": "r²SCAN", "program": "dft", "energy_above_hull_meV_per_atom": 48, "band_gap_eV": 0.14, "band_gap_with_spin_orbit_eV": 0.15, "magnetic_order": "ferrimagnetic"}, "notes_on_the_results": {"notes": ["With 1% less and more volume (steps of 0.01 in ln V), and the shape and atoms relaxed, in the same magnetic order, the pressure changes by +1.36 and −1.28 GPa, which is a bulk modulus of 132 GPa. Each 1% of volume changes a by 0.34%, b by 0.32% and c by 0.34%, and the angles too.", "The r²SCAN gap changes by +63 meV when squeezed and by −57 meV when stretched, so dE/d ln V is −6.00 eV and dE/dP is 45.5 meV per GPa.", "The least direct gap changes by +71 meV when squeezed and by −64 meV when stretched, so its dE/d ln V is −6.74 eV and its dE/dP is 51.2 meV per GPa.", "The integral of the spin density's size, which is 0.45 μB per atom, changes by −14.52% when squeezed and by +13.35% when stretched, so d ln m/d ln V is 13.94.", "The remaining notes are on the crystal's structure and ground state.", "The ground state's band edges weren't searched for again with spin–orbit coupling, so its gap with that may be too wide."]}, "run_times": {"this_property": ["r²SCAN relaxation in a fixed cell, 7 runs (24 atoms, 120 k-points, spin-polarised): from 2.9 min (1 step) to 10 min (5 steps) on 16 vCPUs, summing to 33 min.", "r²SCAN single point with band energies, 3 runs (24 atoms, 120 k-points, bands at 121 k-points, spin-polarised): 2.6 to 4.7 min each on 16 vCPUs, summing to 11 min.", "Together these used 12 vCPU-hours."]}}